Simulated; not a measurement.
{"formula": "C", "space_group": "Fd-3m", "property": "relaxed structure and ground state", "method": {"name": "optB86b-vdW", "program": "VASP 6.6.1", "in_general": "The crystal is relaxed with density functional theory in VASP, a plane-wave PAW code, using optB86b-vdW, a nonlocal van der Waals functional, with spin. DFT starts from a learned potential's guess (PET-MAD or PET-OMat) where that lies near the starting structure, and from the starting structure too where the guess goes far. A few collinear magnetic orders are tried wherever a moment survives, and the relaxation keeps the starting symmetry unless such an order lowers it. All this is at 0 K, for perfectly ordered crystals, without zero-point energy, spin–orbit coupling or a Hubbard U. VASP gives the energies, forces and stresses, and our own optimiser moves the atoms and the cell, with the stress corrected for the finite cutoff."}, "structure": {"origin_choice": 2, "cell": {"a": 3.568}, "sites": [["C", "8a", 0.125, 0.125, 0.125]], "relaxed_in": "optB86b-vdW", "starting_structure": "a measured one from the Crystallography Open Database", "before_relaxation": {"space_group": "Fd-3m", "origin_choice": 2, "cell": {"a": 3.567}, "sites": [["C", "8a", 0.125, 0.125, 0.125]]}}, "values": {"volume_Å3_per_atom": 5.68, "density_g_per_cm3": 3.51, "formation_energy_eV_per_atom": 0.037, "band_gap_eV": 4.17, "least_direct_gap_eV": 5.62, "magnetic_order": "none"}, "measured": ["Measured at 293 K: a = 3.567 Å (Houben et al., Journal of Applied Crystallography, 2023; COD 2300702). The relaxed volume is 0.1% larger."], "notes_on_the_results": {"notes": ["Relaxed C: space group Fd-3m, 2 atoms in the primitive cell, 5.68 Å³ per atom, 3.51 g/cm³", "Neighbours: C has 4 C at 1.55 Å.", "Formation energy: 0.037 eV per atom, from graphite (space group P6_3/mmc).", "Magnetism: no moments survive from a start with parallel spins.", "Band gap (optB86b-vdW): 4.17 eV, indirect, from Γ to a point near k = (0.73, 0, 0). The least direct gap is 5.62 eV, at Γ. Here k is in the reciprocal axes of the conventional cell."]}, "run_times": {"this_calculation": ["VASP, optB86b-vdW single point, 2 runs (2 atoms): 10 s (7×7×7 k-mesh, spin-polarised, light settings) and 10 s (12×12×12 k-mesh) on 16 vCPUs (AMD EPYC).", "The learned potential PET-OMat, finite-difference Hessian to precondition DFT's relaxation (2 atoms): 9 s on 4 vCPUs (AMD EPYC).", "VASP, optB86b-vdW relaxation (2 atoms, 7×7×7 k-mesh, 2 steps): 16 s on 16 vCPUs (AMD EPYC).", "VASP, optB86b-vdW single point with band energies (2 atoms, 9×9×9 k-mesh, bands at 154 k-points): 14 s on 16 vCPUs (AMD EPYC).", "Together these used 14 vCPU-minutes."]}}